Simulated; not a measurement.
{"formula": "CaLaSn", "space_group": "I4/mmm", "property": "electron–phonon coupling and superconductivity", "method": {"name": "An attempt at harmonic phonons and their coupling to the electrons by linear response in r²SCAN, without spin–orbit coupling, and then at the isotropic Eliashberg equations, with an assumed μ* of 0.13, the conventional value (arXiv:cond-mat/9604124), which we take at the phonons' root mean square energy", "program": "dft"}, "notes": ["The DFT code relaxed the crystal again in r²SCAN, where its volume is the same. Linear response gave its harmonic phonons and their coupling to the electrons, on a mesh that stands for a supercell 13 Å wide. The electrons' smearing of 0.4 eV, with which the phonons were calculated, can hide a weak charge-density wave. For the sums over the Fermi surface, the phonons and their coupling were interpolated onto a much denser mesh."], "caution": "Some of these results are doubtful; see the notes after them.", "structure": {"cell": {"a": 4.79, "c": 17.477}, "sites": [["Ca", "4c", 0, 0.5, 0], ["La", "4e", 0, 0, 0.1743], ["Sn", "4e", 0, 0, 0.3637]], "relaxed_in": "r²SCAN", "starting_structure": "a guess, made by putting other elements into another crystal's structure, and relaxing or resizing it with learned potentials"}, "values": {"electron_phonon_coupling_lambda": null, "superconducting_temperature_K": null}, "ground_state": {"method": "r²SCAN", "program": "dft", "energy_above_hull_meV_per_atom": 0, "magnetic_order": "none"}, "notes_on_the_results": {"notes": ["No value is given. It is a semimetal or a poor metal, with a plasma energy of 0.8 eV in r²SCAN, whose few carriers depend too much on the functional and the mesh.", "The run's numbers follow all the same. They may be far off.", "Coupling: λ = 0.07, with 0.17 states per eV per atom at r²SCAN's Fermi level. The density of states is averaged over much less than 0.1 eV, and a mean over that range differs from it. The phonons that couple have a logarithmic mean of 9.9 meV and a root mean square of 11.5 meV, so λ⟨ω²⟩ = 9 meV². That product goes inversely as the mass of the atoms that move, so it weighs light atoms most, and compares the strength of scattering only between crystals of like masses. The highest phonon is 28.3 meV.", "Phonons under 10.8 meV give half of λ. By wavevector, the 10% of the zone that couples most strongly gives half. The three lowest of the 18 branches give 23%. By the atoms that move, Ca gives 0.01, La gives 0.03 and Sn gives 0.03.", "Transition: the isotropic Eliashberg equations give none down to 0.1 K with an assumed repulsion of μ* = 0.13, or even 0.10.", "The coupling makes the electrons 1 + λ = 1.07 times as heavy, and with that their heat capacity over the temperature is γ = 1.28 mJ/(mol K²) per formula unit. The bands alone give a plasma energy of E = 0.8 eV and a Fermi speed of v = 0.22 × 10⁶ m/s, in the mean over directions. With no isotropic transition, no gap, penetration depth or coherence length is given.", "With an eighth of the points on the mesh for the Fermi surface, λ comes out 2% lower. The density of states on the mesh for the Fermi surface is 9% below the converged one, so λ is probably about as much too low. The figure that is given for the states at the Fermi level is the converged one, and not the mesh's. The phonons' own mesh wasn't refined. The phonons were calculated directly at none of the wavevectors that would double the primitive cell, so an instability there could be missed."], "on_the_method": {"known_error": "In our tests on 39 superconductors it gave 0.3 to 5.5 times the measured transition temperature, and typically 1.3 times, on 20 its λ was typically 1.5 times the value inferred from experiment, and a few metals that hardly superconduct, or don't, got transitions of up to 12 K. Those runs had passed the checks that this one failed."}}, "run_times": {"this_property": ["r²SCAN single point, 2 runs (6 atoms): 10 s (75 k-points) and 23 s (512 k-points) on 4 vCPUs (Intel Xeon).", "r²SCAN relaxation (6 atoms, 243 k-points, 2 steps): 21 s on 4 vCPUs (Intel Xeon).", "r²SCAN DFPT electron–phonon coupling with its ground state, Boltzmann resistivity and Eliashberg equations (6 atoms, 72 k-points, 9-point q-mesh, 1,944-point fine k- and q-mesh): 18 min on 16 vCPUs (AMD EPYC).", "Together these used 4.8 vCPU-hours."]}}